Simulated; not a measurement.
{"step": "Cu(Me-amd)* + H* → Cu* + HMe-amd*", "abbreviations": {"HMe-amd": "N,N'-dimethylacetamidine, C4H10N2", "Me-amd": "N,N'-dimethylacetamidinate, C4H9N2"}, "face": "θ-CuAl₂(101)", "about": "Part of a network of reactions for the thermal atomic layer deposition of CuAl2 on itself. The slab was cut from the crystal at rev-vdW-DF2's lattice (a = 6.044, c = 4.870 Å), and is 6.3 Å thick, with its lowest 42% of atoms held and Al and Cu outermost. In rev-vdW-DF2 its surface energy is 20% above that of the lowest face that was tried, (001), at chemical potentials midway between those of the film's equilibria with its two neighbouring solids. In rev-vdW-DF2's tests of this slab with Cl, CO and an adatom, a finer k-mesh than the energies' moved an energy of adsorption by up to 0.03 eV (2.5%), a wider cell (where the site was the same) by 0.01 eV (1.1%), and more held layers by 0.11 eV (10.4%), where the percentages are of those energies' mean size. By rev-vdW-DF2's static energies this ending would take up more Al even at the film's Al-poor limit, so a lone fragment here binds to a face that would probably be partly covered. The film is taken to be this form of the crystal, though it may grow in another, or be amorphous.", "method": "Plane-wave PAW DFT in our DFT code. rev-vdW-DF2 made the structures and vibrations, from starts that learned potentials proposed, and r²SCAN+rVV10, optB88-vdW and RPBE are single points on those structures. optB88-vdW is close kin to rev-vdW-DF2, so their agreement shows little, and RPBE has no dispersion, so it binds large fragments too weakly. A star marks what is adsorbed. Each fragment is alone in its cell on a clean face, where a film that grows is crowded and rough. Energies are electronic, with no zero-point energy unless they say so. The slab is Al48Cu24, with its lowest 30 atoms held, in a cell of 1.41 nm² by 25 Å, with a dipole correction. Its k-mesh is 2×2 shifted for structures and 3×3 shifted for energies, which are extrapolated from a Gaussian smearing of 0.2 eV. Each energy had a search for lower electronic states. rev-vdW-DF2's also tested for a magnet, and the other methods have spin only where it found one. Wavenumbers are with the slab held still, so by the reduced mass the stretch of a bond to one of its atoms is too low, by up to about half where that atom is much the lighter. Reactants and products are each at their lowest found, and apart, from runs that aren't among those timed here. For a metal complex that any cycle doses, a whole silane, H2, O2, O3 and N2O, that is only among the forms in which it lands from the gas. Atoms count as bonded within 1.22 times the sum of their covalent radii plus 0.1 Å, and hollows of different stacking aren't told apart.", "search": "The learned potential PET-MAD began 32 scans, and refined the lowest, which it also tried at 24 other places. Another learned potential climbed from 32 copies of the lowest tops. DFT tried 2 of the lowest paths, and a lower one may exist. Moves between sites and conformers are taken to be faster than the step. One calculator jumped between all these structures, which is the likely cause of any warning on its trajectory's energy.", "known_errors": ["Against 15 barriers of small molecules on Ru, Rh, Ir and NiAl, derived from measurements (three are those of functionals that match molecular beams, one of them RPBE), the mean absolute error was 0.41 eV (46% of the mean size) in rev-vdW-DF2, 0.50 (55%) in r²SCAN+rVV10, 0.35 (39%) in optB88-vdW and 0.16 (18%) in RPBE. On average rev-vdW-DF2 put the 7 from the gas 0.56 eV (77%) too low, the 5 splittings on the surface 0.29 eV (31%) too low and the 3 recombinations 0.28 eV (22%) too high. In rev-vdW-DF2, 29 differences between them of over 0.2 eV (0.87 on average) were 58% off, and 86% had the right sign. So rev-vdW-DF2 missed our pass mark (0.2 eV and 25%, with differences under 50% off and 85% right in sign). RPBE met it. Trends between faces are barely tested. No measured case had a halogen, a precursor or a large ligand, or was on Mo or a silicide.", "In all 26 whole reactions that were checked against tabulated enthalpies (of metal halides, carbonyls and RuO₄), all four methods put the way from the gaseous precursor to the film too far uphill, by a mean 1.6 to 1.9 eV a molecule (47% to 57% of the mean size). Their spread doesn't show this error, and how it's shared among the steps is unknown.", "A random 162 steps were searched again on PET-MAD alone, about three times as hard and from another seed. In rev-vdW-DF2 its top was over 0.1 eV lower (about 14% of a typical barrier) in 24, and that much higher in 11. Only 10 of the lower ones were converged saddles that lead to the products, and those were at most 0.5 eV lower.", "As a test of the program alone, VASP made r²SCAN+rVV10 single points on the same structures for 1099 steps of smaller fragments without spin. Its barriers differed from our DFT code's by a mean 0.004 eV (0.6% of their mean size), and by at most 0.03."], "outcome": "The top is a saddle that was converged on DFT's forces, with a negative curvature along its mode. DFT relaxations from its two sides gave the structures before and after it. Those could stop at 0.05 eV/Å, so either may be a shelf and no true minimum.", "top_above_the_reactants_eV": {"rev-vdW-DF2": 1.31, "r²SCAN+rVV10": 1.47, "optB88-vdW": 1.37, "RPBE": 1.28, "range": "0.19 eV, 14% of their mean size (0.16 eV without RPBE)"}, "reaction_energy_eV": {"rev-vdW-DF2": 0.56, "r²SCAN+rVV10": 0.71, "optB88-vdW": 0.58, "RPBE": 0.3, "range": "0.41 eV, 76% of their mean size (0.15 eV without RPBE)", "signs": "agree"}, "rates": {"about": "By transition-state theory, at kT/h over the highest in free energy of the top and the two sides, with no tunnelling, diffusion or count of equivalent paths. Where two fragments meet, a constant is per site, and is to be multiplied by both coverages. The adsorbate's atoms vibrate harmonically on a rigid slab, with imaginary modes and those under 50 cm⁻¹ raised to that, which understates the entropy of what is loosely bound.", "°C": [200, 300, 400], "forward": {"rev-vdW-DF2_zero_point_change_to_the_top_eV": -0.06, "rev-vdW-DF2_prefactor_over_the_top_at_300_°C_per_s": "7.3e+12", "log10_rate_constant_per_s": {"rev-vdW-DF2": [-0.6, 1.8, 3.5], "r²SCAN+rVV10": [-2.3, 0.4, 2.3], "optB88-vdW": [-1.2, 1.3, 3.0], "RPBE": [-0.2, 2.1, 3.8], "range": [2.1, 1.7, 1.5], "range_without_RPBE": [1.7, 1.4, 1.2]}}, "backward": {"rev-vdW-DF2_zero_point_change_to_the_top_eV": -0.2, "rev-vdW-DF2_prefactor_over_the_top_at_300_°C_per_s": "1.3e+12", "log10_rate_constant_per_s": {"rev-vdW-DF2": [6.1, 7.2, 8.0], "r²SCAN+rVV10": [6.1, 7.1, 7.9], "optB88-vdW": [5.7, 6.8, 7.7], "RPBE": [3.7, 5.2, 6.3], "range": [2.4, 2.0, 1.7], "range_without_RPBE": [0.4, 0.4, 0.3]}}}, "in_rev-vdW-DF2": {"apart": {"Cu(Me-amd)*": "Cu to 5 Al and 1 Cu; N to 1 Al", "H*": "H to 1 Al and 1 Cu", "Cu*": "Cu to 5 Al and 1 Cu", "HMe-amd*": "N to 1 Al"}, "along_the_path": {"before": {"eV_against_the_top_on_the_structures_mesh": -0.96, "parting_Cu1–N12_Å": 1.98, "forming_N12–H17_Å": 3.21, "bonded": "Cu to 5 Al and 1 Cu; N to 1 Al; H to 1 Al and 1 Cu"}, "top": {"eV_against_the_top_on_the_structures_mesh": 0.0, "parting_Cu1–N12_Å": 2.12, "forming_N12–H17_Å": 1.4, "bonded": "Cu to 5 Al and 1 Cu; N to 1 Al; H to 1 Cu"}, "after": {"eV_against_the_top_on_the_structures_mesh": -0.88, "parting_Cu1–N12_Å": 4.83, "forming_N12–H17_Å": 1.04, "bonded": "Cu to 5 Al and 2 Cu; N to 1 Al"}}, "at_the_top": {"bonds_to_the_slab_Å": {"Cu1–Al(s)": [2.4, 2.61, 2.64, 2.69, 2.77], "Cu1–Cu(s)": [2.54], "N6–Al(s)": [1.94], "H17–Cu(s)": [1.85]}, "own_bonds_Å": {"C2–N6": 1.46, "N6–C7": 1.32, "C7–C8": 1.5, "Cu1–N12": 2.12, "C7–N12": 1.37, "N12–C13": 1.47}, "bader_charge_e": -1.15, "bader_charges_e": {"Cu1": -0.6, "C2": 0.33, "N6": -1.38, "C7": 0.98, "C8": 0.02, "N12": -1.07, "C13": 0.31}, "work_function_eV": {"clean": 4.6, "with_it": 3.5}, "d_band_centre_of_the_bonded_atoms_when_clean_eV": -3.3, "largest_move_of_a_slab_atom_Å": 0.27, "wavenumbers_cm-1": "1255i 53 71 85 97 109 126 135 159 171 202 217 230 235 319 346 374 514 555 594 792 842 949 984 1009 1043 1085 1109 1120 1136 1164 1343 1358 1385 1408 1413 1428 1435 1439 1445 1454 1514 2919 2922 2934 2981 2990 2996 3002 3020 3059", "structure_Å": "Cu1 0.00 0.00 0.31; C2 -2.46 -3.42 2.39; H3 -1.63 -4.00 2.82; H4 -2.90 -4.02 1.58; H5 -3.23 -3.25 3.16; N6 -1.98 -2.16 1.82; C7 -1.58 -1.18 2.62; C8 -1.55 -1.32 4.11; H9 -2.54 -1.09 4.54; H10 -0.82 -0.64 4.56; H11 -1.30 -2.35 4.39; N12 -1.27 0.01 2.00; C13 -1.11 1.20 2.83; H14 -0.10 1.25 3.27; H15 -1.23 2.08 2.18; H16 -1.87 1.27 3.63; H17 -2.31 0.22 1.08; Al(s) 0.41 0.41 -2.02; Al(s) -1.61 1.87 -0.77; Al(s) 1.41 -2.03 -0.64; Cu(s) 2.46 0.28 -0.26; Al(s) 1.07 2.36 -0.02; Al(s) -2.17 -1.68 -0.05; Cu(s) -3.58 0.31 -0.26"}}, "run_times": ["a search for a fragment's poses with the learned potential PET-MAD (88 atoms): 1,126 s on 16 vCPUs (Intel Xeon).", "a search for a step's saddles with the learned potential PET-MAD (89 atoms): 2,254 s on 16 vCPUs (AMD EPYC).", "rev-vdW-DF2 search for a saddle and its ends in our DFT code, with the learned potential PET-MAD choosing the steps (89 atoms): 1,612 s on 16 vCPUs (Intel Xeon).", "rev-vdW-DF2 relaxation of a slab in our DFT code (72 atoms): 53 s on 16 vCPUs (Intel Xeon).", "rev-vdW-DF2 single point on a slab in our DFT code, with a search for lower electronic states, 3 runs (72 to 89 atoms): 18 to 911 s each on 16 vCPUs (AMD EPYC, Intel Xeon).", "r²SCAN+rVV10 single point on a slab in our DFT code, with a search for lower electronic states, 2 runs (72 to 89 atoms): 207 to 322 s each on 16 vCPUs (AMD EPYC, Intel Xeon).", "optB88-vdW single point on a slab in our DFT code, with a search for lower electronic states, 2 runs (72 to 89 atoms): 32 to 119 s each on 16 vCPUs (Intel Xeon).", "RPBE single point on a slab in our DFT code, with a search for lower electronic states, 2 runs (72 to 89 atoms): 27 to 42 s each on 16 vCPUs (AMD EPYC).", "searches for saddles and their ends with a learned potential, and not DFT (89 atoms): 39 s on one shared H100.", "rev-vdW-DF2 force constants of an adsorbate by finite differences in our DFT code, 3 runs (89 atoms): 398 to 428 s each on 16 vCPUs (AMD EPYC)."]}